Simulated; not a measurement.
{"series": "one dangling bond's passivants (at H182, a dangling bond on N, backed by two Si) in a stack of Si₃N₄ on the polar faces of GaN, by the passivant", "what_changes": "the passivant", "about": "These values are gathered from the members' own records, and the series may have further members that aren't given here. A pair of members is compared in the methods that have both. The methods disagree on it if two put it in opposite orders, each by more than any stated margin, and it's otherwise too close to tell if one is within that margin. Signs are counted likewise. A percentage is null where the mean size is within the margin. Agreement between methods doesn't show that they're right.", "quantities": [{"quantity": "the binding energy against the free atoms or radicals, in eV, with the Fermi level at mid-gap in GaN", "methods_and_checks": ["Plane-wave PAW DFT, with waves that fade out about a cutoff of 510 eV and end at 561, the one k-point (¼, ¼, ¼) and 0.01 eV of Gaussian smearing. The meta-GGA r²SCAN and the screened hybrid HSE06 each relaxed all the atoms, at a fixed lattice. The learned potential PET-MAD proposed the forms. Each defect is in its lowest held charge, and a group such as OH is whole unless a note says otherwise. A layer's band edges are calculated apart, in the same functional on a k-mesh, and lined up by the potential at its inner atoms. They are the bulk material's, and lack a thin layer's confinement, though a monolayer's are those of the lone sheet. A crystal's have r²SCAN's shift from spin–orbit coupling, which nothing else has, and a glass's lie in the tails of its bands. Against 10 measured activation energies of H₂'s reaction with dangling bonds and of the H's loss, with zero-point terms, HSE06 was 0.35 eV off on average (16% of their size). That missed our marks, but beat predicting no change between like cases. The others' mean misses were: HISS 0.36 eV (17%), r²SCAN 0.39 eV (18%). At the Si and Ge of a channel, its barriers counted from H₂ in the gas were on average 0.33 eV too low (21%), and its energies to free an H atom 0.48 eV too high (18%). Some of the measured barriers count from H₂ dissolved in the oxide, which could move that first error by 0.1 eV (6%) either way. Those are all in Si, SiGe, SiC or SiO₂, and no other material's, passivant's or step's energy was checked. r²SCAN's anharmonic X–H stretches were on average 2.6% from 12 measured ones, some of them on free surfaces. That failed our check, as it did no better between like cases than predicting no change. Against 10 measured levels of dangling bonds at Si and SiC under SiO₂, HSE06 was 0.58 eV off on average (28% of the gap). That failed our check, as it did no better between like cases than predicting no change. On Si its +1/0 levels were on average 0.31 eV too low (28%), and its 0/−1 levels 0.13 eV too high (12%). On SiC those of a C adatom over a second-layer C, which may not be the measured centre, were 2.01 eV too high (62%). On the hollow site, which was tried afterwards, its +1/0 level was 0.43 eV too low (13%), and its 0/−1 level 0.92 eV too high (28%). Against 46 measured levels of main-group defects in bulk crystals, placed in the middle of such stacks' channels, HSE06 gave a value for 43, and was 0.13 eV off on average (7% of the gap). That missed our marks, but beat predicting no change between like cases. Against 24 measured levels of transition metals placed likewise, HSE06 was 0.18 eV off on average (13% of the gap). That passed our check. Against 9 measured levels in insulators, which are less surely assigned, HSE06 gave a value for 7, and was 0.54 eV off on average (8% of the insulator's calculated gap), mostly too low. That missed our marks, but beat predicting no change between like cases. Against 36 measured valence offsets at insulators, HSE06 was 0.73 eV off on average (36% of their size), mostly too low. That missed our marks, but beat predicting no change between like cases. HSE06's isotropic hyperfine couplings were a median of 22% from 9 measured ones. That missed our marks, but beat predicting no change between like cases. For Si₃N₄ on the polar faces of GaN, the HSE06 barrier for holes from amorphous Si₃N₄ into GaN, at its (0001) face, is 0.10 eV (23%) over the median of 4 laboratories' measurements, which span 1.6 eV. For Si₃N₄ on the polar faces of GaN, the HSE06 barrier for holes from GaN into amorphous Si₃N₄, at its (000-1) face, is 0.51 eV (11% of the latter layer's calculated gap) under the median of 2 laboratories' measurements. At the nitride's K centre (a dangling bond on Si with three N behind it), HSE06 had the neutral's spin on that Si, as measured, at 6 of 6 sites, and the measured negative U at 2 of 6 sites (with no value at 1). The mean of its two levels was 1.22 eV too low (27% of the gap). This is no independent check. "], "members": [{"member": "F", "note": "At mid-gap HSE06 has the charge 0 when bare, and −1 with the passivant. The stack was built round an H atom at this site, so a larger passivant may have less room than one that was there as the insulator grew. In HSE06's charge −1 the passivant has left the defect's own atoms, and bonds to Si205. In HSE06's charge −2 the passivant has left the defect's own atoms, and bonds to Si205. With the passivant: In HSE06's charge −1 and −2 every held start rebonded, so that the defect left the site at which it was made, or spread into the glass. A level to a charge that stayed includes that rearrangement, which needn't be undone when the carrier returns. With the passivant: In r²SCAN charge 0 lies 2.55 eV lower, by its relaxation alone, once the defect has moved to a site nearby, which isn't counted here.", "HSE06": 2.86, "HISS": 2.99, "r²SCAN": 3.29}, {"member": "H", "note": "At the valence edge the capped site is only metastable, as HSE06 puts it 2.57 eV over the bare defect and a separate proton. The energies given are the capped site's, and no form with the H as a proton beside the bare defect is counted.", "HSE06": 4.76, "HISS": 4.9, "r²SCAN": 4.64}], "agreement": {"margin": 0.05, "all methods": {"on_each_member's_sign": {"agree": 2, "disagree": 0}, "on_each_pair's_order": {"agree": 1, "disagree": 0}}, "HISS against HSE06": {"on_each_member's_sign": {"agree": 2, "disagree": 0}, "on_each_pair's_order": {"agree": 1, "disagree": 0}, "mean_difference": 0.135, "mean_absolute_difference_as_percent_of_the_mean_size": 3.5, "mean_absolute_difference_in_changes_between_members_as_percent_of_their_mean_size": 0.5}, "r²SCAN against HSE06": {"on_each_member's_sign": {"agree": 2, "disagree": 0}, "on_each_pair's_order": {"agree": 1, "disagree": 0}, "mean_difference": 0.155, "mean_absolute_difference_as_percent_of_the_mean_size": 7.2, "mean_absolute_difference_in_changes_between_members_as_percent_of_their_mean_size": 28.9}}}, {"quantity": "the energy that passivation takes up, in eV, with atoms exchanged with their elements and the Fermi level at mid-gap in GaN", "methods_and_checks": ["Plane-wave PAW DFT, with waves that fade out about a cutoff of 510 eV and end at 561, the one k-point (¼, ¼, ¼) and 0.01 eV of Gaussian smearing. The meta-GGA r²SCAN and the screened hybrid HSE06 each relaxed all the atoms, at a fixed lattice. The learned potential PET-MAD proposed the forms. Each defect is in its lowest held charge, and a group such as OH is whole unless a note says otherwise. A layer's band edges are calculated apart, in the same functional on a k-mesh, and lined up by the potential at its inner atoms. They are the bulk material's, and lack a thin layer's confinement, though a monolayer's are those of the lone sheet. A crystal's have r²SCAN's shift from spin–orbit coupling, which nothing else has, and a glass's lie in the tails of its bands. Against 10 measured activation energies of H₂'s reaction with dangling bonds and of the H's loss, with zero-point terms, HSE06 was 0.35 eV off on average (16% of their size). That missed our marks, but beat predicting no change between like cases. The others' mean misses were: HISS 0.36 eV (17%), r²SCAN 0.39 eV (18%). At the Si and Ge of a channel, its barriers counted from H₂ in the gas were on average 0.33 eV too low (21%), and its energies to free an H atom 0.48 eV too high (18%). Some of the measured barriers count from H₂ dissolved in the oxide, which could move that first error by 0.1 eV (6%) either way. Those are all in Si, SiGe, SiC or SiO₂, and no other material's, passivant's or step's energy was checked. r²SCAN's anharmonic X–H stretches were on average 2.6% from 12 measured ones, some of them on free surfaces. That failed our check, as it did no better between like cases than predicting no change. Against 10 measured levels of dangling bonds at Si and SiC under SiO₂, HSE06 was 0.58 eV off on average (28% of the gap). That failed our check, as it did no better between like cases than predicting no change. On Si its +1/0 levels were on average 0.31 eV too low (28%), and its 0/−1 levels 0.13 eV too high (12%). On SiC those of a C adatom over a second-layer C, which may not be the measured centre, were 2.01 eV too high (62%). On the hollow site, which was tried afterwards, its +1/0 level was 0.43 eV too low (13%), and its 0/−1 level 0.92 eV too high (28%). Against 46 measured levels of main-group defects in bulk crystals, placed in the middle of such stacks' channels, HSE06 gave a value for 43, and was 0.13 eV off on average (7% of the gap). That missed our marks, but beat predicting no change between like cases. Against 24 measured levels of transition metals placed likewise, HSE06 was 0.18 eV off on average (13% of the gap). That passed our check. Against 9 measured levels in insulators, which are less surely assigned, HSE06 gave a value for 7, and was 0.54 eV off on average (8% of the insulator's calculated gap), mostly too low. That missed our marks, but beat predicting no change between like cases. Against 36 measured valence offsets at insulators, HSE06 was 0.73 eV off on average (36% of their size), mostly too low. That missed our marks, but beat predicting no change between like cases. HSE06's isotropic hyperfine couplings were a median of 22% from 9 measured ones. That missed our marks, but beat predicting no change between like cases. For Si₃N₄ on the polar faces of GaN, the HSE06 barrier for holes from amorphous Si₃N₄ into GaN, at its (0001) face, is 0.10 eV (23%) over the median of 4 laboratories' measurements, which span 1.6 eV. For Si₃N₄ on the polar faces of GaN, the HSE06 barrier for holes from GaN into amorphous Si₃N₄, at its (000-1) face, is 0.51 eV (11% of the latter layer's calculated gap) under the median of 2 laboratories' measurements. At the nitride's K centre (a dangling bond on Si with three N behind it), HSE06 had the neutral's spin on that Si, as measured, at 6 of 6 sites, and the measured negative U at 2 of 6 sites (with no value at 1). The mean of its two levels was 1.22 eV too low (27% of the gap). This is no independent check. "], "members": [{"member": "F", "note": "At mid-gap HSE06 has the charge 0 when bare, and −1 with the passivant. The stack was built round an H atom at this site, so a larger passivant may have less room than one that was there as the insulator grew. In HSE06's charge −1 the passivant has left the defect's own atoms, and bonds to Si205. In HSE06's charge −2 the passivant has left the defect's own atoms, and bonds to Si205. With the passivant: In HSE06's charge −1 and −2 every held start rebonded, so that the defect left the site at which it was made, or spread into the glass. A level to a charge that stayed includes that rearrangement, which needn't be undone when the carrier returns. With the passivant: In r²SCAN charge 0 lies 2.55 eV lower, by its relaxation alone, once the defect has moved to a site nearby, which isn't counted here.", "HSE06": -2.08, "HISS": -2.34, "r²SCAN": -2.44}, {"member": "H", "note": "At the valence edge the capped site is only metastable, as HSE06 puts it 2.57 eV over the bare defect and a separate proton. The energies given are the capped site's, and no form with the H as a proton beside the bare defect is counted.", "HSE06": -2.5, "HISS": -2.64, "r²SCAN": -2.3}, {"member": "S in place of the N", "HSE06": -0.71, "HISS": -0.82, "r²SCAN": -0.42}, {"member": "Se in place of the N", "note": "With the passivant: In HSE06's charge +2 every held start rebonded, so that the defect left the site at which it was made, or spread into the glass. A level to a charge that stayed includes that rearrangement, which needn't be undone when the carrier returns.", "HSE06": 0.39, "HISS": 0.3, "r²SCAN": 0.74}], "agreement": {"margin": 0.05, "all methods": {"on_each_member's_sign": {"agree": 4, "disagree": 0}, "on_each_pair's_order": {"agree": 5, "disagree": 1}}, "HISS against HSE06": {"on_each_member's_sign": {"agree": 4, "disagree": 0}, "on_each_pair's_order": {"agree": 6, "disagree": 0}, "mean_difference": -0.15, "mean_absolute_difference_as_percent_of_the_mean_size": 10.6, "mean_absolute_difference_in_changes_between_members_as_percent_of_their_mean_size": 5.4}, "r²SCAN against HSE06": {"on_each_member's_sign": {"agree": 4, "disagree": 0}, "on_each_pair's_order": {"agree": 5, "disagree": 1}, "mean_difference": 0.12, "mean_absolute_difference_as_percent_of_the_mean_size": 21.1, "mean_absolute_difference_in_changes_between_members_as_percent_of_their_mean_size": 22.1}}}, {"quantity": "the level +1/0 with the passivant, in eV over the valence edge of GaN", "methods_and_checks": ["Plane-wave PAW DFT, with waves that fade out about a cutoff of 510 eV and end at 561, the one k-point (¼, ¼, ¼) and 0.01 eV of Gaussian smearing. The meta-GGA r²SCAN and the screened hybrid HSE06 each relaxed all the atoms, at a fixed lattice. The learned potential PET-MAD proposed the forms. Each defect is in its lowest held charge, and a group such as OH is whole unless a note says otherwise. A layer's band edges are calculated apart, in the same functional on a k-mesh, and lined up by the potential at its inner atoms. They are the bulk material's, and lack a thin layer's confinement, though a monolayer's are those of the lone sheet. A crystal's have r²SCAN's shift from spin–orbit coupling, which nothing else has, and a glass's lie in the tails of its bands. Against 10 measured activation energies of H₂'s reaction with dangling bonds and of the H's loss, with zero-point terms, HSE06 was 0.35 eV off on average (16% of their size). That missed our marks, but beat predicting no change between like cases. The others' mean misses were: HISS 0.36 eV (17%), r²SCAN 0.39 eV (18%). At the Si and Ge of a channel, its barriers counted from H₂ in the gas were on average 0.33 eV too low (21%), and its energies to free an H atom 0.48 eV too high (18%). Some of the measured barriers count from H₂ dissolved in the oxide, which could move that first error by 0.1 eV (6%) either way. Those are all in Si, SiGe, SiC or SiO₂, and no other material's, passivant's or step's energy was checked. r²SCAN's anharmonic X–H stretches were on average 2.6% from 12 measured ones, some of them on free surfaces. That failed our check, as it did no better between like cases than predicting no change. Against 10 measured levels of dangling bonds at Si and SiC under SiO₂, HSE06 was 0.58 eV off on average (28% of the gap). That failed our check, as it did no better between like cases than predicting no change. On Si its +1/0 levels were on average 0.31 eV too low (28%), and its 0/−1 levels 0.13 eV too high (12%). On SiC those of a C adatom over a second-layer C, which may not be the measured centre, were 2.01 eV too high (62%). On the hollow site, which was tried afterwards, its +1/0 level was 0.43 eV too low (13%), and its 0/−1 level 0.92 eV too high (28%). Against 46 measured levels of main-group defects in bulk crystals, placed in the middle of such stacks' channels, HSE06 gave a value for 43, and was 0.13 eV off on average (7% of the gap). That missed our marks, but beat predicting no change between like cases. Against 24 measured levels of transition metals placed likewise, HSE06 was 0.18 eV off on average (13% of the gap). That passed our check. Against 9 measured levels in insulators, which are less surely assigned, HSE06 gave a value for 7, and was 0.54 eV off on average (8% of the insulator's calculated gap), mostly too low. That missed our marks, but beat predicting no change between like cases. Against 36 measured valence offsets at insulators, HSE06 was 0.73 eV off on average (36% of their size), mostly too low. That missed our marks, but beat predicting no change between like cases. HSE06's isotropic hyperfine couplings were a median of 22% from 9 measured ones. That missed our marks, but beat predicting no change between like cases. For Si₃N₄ on the polar faces of GaN, the HSE06 barrier for holes from amorphous Si₃N₄ into GaN, at its (0001) face, is 0.10 eV (23%) over the median of 4 laboratories' measurements, which span 1.6 eV. For Si₃N₄ on the polar faces of GaN, the HSE06 barrier for holes from GaN into amorphous Si₃N₄, at its (000-1) face, is 0.51 eV (11% of the latter layer's calculated gap) under the median of 2 laboratories' measurements. At the nitride's K centre (a dangling bond on Si with three N behind it), HSE06 had the neutral's spin on that Si, as measured, at 6 of 6 sites, and the measured negative U at 2 of 6 sites (with no value at 1). The mean of its two levels was 1.22 eV too low (27% of the gap). This is no independent check. "], "members": [{"member": "S in place of the N", "HSE06": 0.61, "HISS": 0.79, "TASK": 0.24, "r²SCAN": 0.34}, {"member": "Se in place of the N", "note": "In HSE06 these two charges are never the lowest together. With the passivant: In HSE06's charge +2 every held start rebonded, so that the defect left the site at which it was made, or spread into the glass. A level to a charge that stayed includes that rearrangement, which needn't be undone when the carrier returns.", "HSE06": 1.12, "HISS": 1.4, "TASK": 0.6, "r²SCAN": 0.68}], "agreement": {"margin": 0.05, "HISS against HSE06": {"on_each_member's_sign": {"agree": 2, "disagree": 0}, "on_each_pair's_order": {"agree": 1, "disagree": 0}, "mean_difference": 0.23, "mean_absolute_difference_as_percent_of_the_mean_size": 26.6, "mean_absolute_difference_in_changes_between_members_as_percent_of_their_mean_size": 19.6}, "TASK against HSE06": {"on_each_member's_sign": {"agree": 2, "disagree": 0}, "on_each_pair's_order": {"agree": 1, "disagree": 0}, "mean_difference": -0.445, "mean_absolute_difference_as_percent_of_the_mean_size": 51.4, "mean_absolute_difference_in_changes_between_members_as_percent_of_their_mean_size": 29.4}, "r²SCAN against HSE06": {"on_each_member's_sign": {"agree": 2, "disagree": 0}, "on_each_pair's_order": {"agree": 1, "disagree": 0}, "mean_difference": -0.355, "mean_absolute_difference_as_percent_of_the_mean_size": 41.0, "mean_absolute_difference_in_changes_between_members_as_percent_of_their_mean_size": 33.3}}}]}